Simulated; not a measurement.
{"formula": "Mg4TiIn5", "space_group": "P4/mmm", "property": "plasma frequency and Fermi velocity", "method": {"name": "r²SCAN", "program": "The DFT code and BoltzTraP2 26.3.1", "known_error": "In our tests on 28 metals, its plasma frequencies missed the measured ones by 13% in the median and were mostly too high, most of all in the magnets Fe and FeSn, at 1.7 and 2.6 times the measured."}, "notes": ["The sums over the Fermi surface are at 300 K, without spin–orbit coupling, averaged over magnetic domains. The plasma frequency is Drude's, unscreened. All electrons are taken to have one mean free path λ, which isn't calculated. Correlations that make electrons heavier are left out.", "These are the figures of the magnetic order that is given, and can change much with that order.", "The remaining notes are on the crystal's structure and ground state.", "r²SCAN can give a metal moments that are too large, or that the real one lacks, and can choose the wrong order."], "caution": "Some of these results are doubtful; see the notes after them.", "structure": {"cell": {"a": 3.146, "c": 22.079}, "sites": [["Mg", "2g", 0, 0, 0.1943], ["Mg", "2g", 0, 0, 0.3986], ["Ti", "1a", 0, 0, 0], ["In", "1d", 0.5, 0.5, 0.5], ["In", "2h", 0.5, 0.5, 0.0933], ["In", "2h", 0.5, 0.5, 0.2967]], "relaxed_in": "r²SCAN", "starting_structure": "a calculated one from the Alexandria database"}, "values": {"plasma_frequency_eV": 5.19, "rms_fermi_velocity_1e5_m_per_s": 7.17, "resistivity_times_mean_free_path_1e-16_ohm_m2": 14.8, "lowest_plasma_frequency_eV": 3.51, "highest_plasma_frequency_eV": 5.85, "resistivity_times_mean_free_path_along_best_axis_1e-16_ohm_m2": 12.3, "resistivity_times_mean_free_path_along_worst_axis_1e-16_ohm_m2": 24.9}, "ground_state": {"method": "r²SCAN", "program": "dft", "energy_above_hull_meV_per_atom": 39, "magnetic_order": "antiferromagnetic"}, "notes_on_the_results": {"notes": ["The plasma frequency is 5.85 eV in the ab plane and 3.51 along c, with a root mean square of 5.19. On their own k-mesh, these sums have 0.44 states per eV and atom at the Fermi level.", "The resistivity times λ is 12.3 × 10⁻¹⁶ Ω m² in the ab plane and 24.9 along c, with a harmonic mean of 14.8.", "A check of the slopes at some points suggests that the interpolation makes the plasma frequency about 4% too low."]}, "run_times": {"this_property": ["r²SCAN single point with band energies, 37 runs (20 atoms, 256 k-points, spin-polarised): from 48 s (bands at 47 k-points) to 2.8 min (bands at 652 k-points) on 16 vCPUs (AMD EPYC), summing to 79 min.", "BoltzTraP2, band interpolation and Boltzmann transport, 5 runs (20 atoms): from 7 s (28 bands, 47 irreducible k-points) to 32 s (28 bands, 1,520 irreducible k-points) on 4 vCPUs (AMD EPYC), summing to 75 s.", "BoltzTraP2, band interpolation and Boltzmann transport, 2 runs (20 atoms, 28 bands): 1.9 min (4,300 irreducible k-points) and 8.4 min (11,080 irreducible k-points) on 32 vCPUs (AMD EPYC).", "Together these used 27 vCPU-hours."]}}